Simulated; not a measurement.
{"series": "Guests put into the same voids of amorphous TaC, in which only the guest changes", "guest": "Cu", "host": "amorphous TaC", "what": "One extra Cu atom, put in turn into each cell's roomiest void and the roomiest that lies 4.5 Å or more from that, and the lowest way that was found out of the place in which it comes to rest. That can be the site of a host atom, which it has pushed away. These are single hops, often uphill or with neighbours moving too, and not a path across the film.", "method": "Plane-wave PAW DFT in our DFT code, in neutral cells at the host's own lattice, with a Gaussian smearing of 0.1 eV and no vibrational terms. r²SCAN relaxed the atoms to about 0.025 eV/Å, and ran climbing-image elastic bands to 0.06, at the one k-point (¼, ¼, ¼) and without the program's default test that a top has only one unstable direction. Its energies are single points with a search for lower electronic states, on a shifted 2×2×2 mesh, with a smooth cutoff centred on 510 eV, and are extrapolated to no smearing. PBEsol and RPBE have the same structures, scaled to the host's volume in that functional, with no relaxation or search of their own, so a very low barrier can come out negative. They start from r²SCAN's state, or for a foreign guest from V to Ni afresh, with a moment on it.", "search": "The learned potential PET-MAD-S 1.6 let the guest fall, up to six times, to any lower state that it found within 2 Å or behind a barrier under 0.3 eV. It then pulled it in up to 16 directions until it rested in a well 2 Å or more away, and relaxed up to six of those paths. r²SCAN ran up to four of the lowest. From r²SCAN's start, the learned potential PET-MAD then made bands to up to 32 points around the guest, and r²SCAN ran up to three of the lowest. Where r²SCAN met a lower start, both searches proposed again from there, for up to six rounds in all. r²SCAN's lowest band from the last start that moves the guest 1.8 Å or more is given, with any that ends in a well preferred. In 1 of the voids a like guest's result pointed to a much lower path or site, so its path, or its whole structure with this guest in its place, was tried too, with more rounds from any lower start. ", "definitions": "The solution energy is the cell's with the guest, less the host's and that of an atom of the guest's element. Where the host relaxed to a lower state once the guest was taken out, that state is the reference (host_settled_by_eV). The barrier is the path's top over its start, and the top over the element is the sum of those two. Any settling of the glass along the path counts in its top and end. Where the guest's resting place includes the chief moves of a still lower state, which the same cell reached once a guest was taken out in another run, that one is the reference (host_settled_in_another_run_by_eV). An element's reference is its crystal, relaxed in each functional: face-centred cubic Cu. A rate is (kT/h) exp(−barrier/kT), with that prefactor assumed, for a guest that is already at the start. It ignores the hop back, and so is no rate of diffusion. Neighbours lie within 0.45 Å of the sum of the two covalent radii. Charges and volumes are Bader's, and are null where the program warned of unstable basins at or beside the guest, and for Be, whose charges proved erratic. Moments are Hirshfeld's, and in a host that is otherwise no magnet a small one on the cell alone may be an artefact. atoms_near lists those within 3.6 Å of the guest, by their x, y and z from it in Å. band is at the one k-point, and gives each image's distance of the guest from its start in Å, and its energy in eV. Of the other bands, an unfinished one was usually stopped as too high, so its top is no saddle, and one to no well ends under 0.05 eV below its top. band's_warnings are the program's own codes. estimated_change_at_a_relaxed_volume_eV comes from the pressures and the bulk modulus, and isn't included in any value.", "lab_check": "This missed its check. It rests on three loose measurements of Cu's activation energy, with a mark of 25% on average. The last probably includes the energy of solution, and our mean top over the element is 58% under it. We found no value that we could use for amorphous Ta–N, Ta–Si–N, Ti–Si–N, W–N or a carbide. In 32 scored cases in metallic glasses the same barrier was on average 53% off, and too low in all. So these single hops' barriers and rates shouldn't be taken for those of long-range diffusion. No solution energy was checked.", "known_errors": "Sites differ, so in nitrides and carbides a case's mean solution energy has a standard error of about 0.24 eV (34% of its typical size), and its mean barrier one of 0.23 eV (18%). In other hosts those are 0.16 eV (26%) and 0.18 eV (16%). A missed path leaves a barrier too high, and a missed site leaves a solution energy too high and usually its barrier too low. A settling of the glass that no run exposed counts as binding, and leaves a solution energy too low. The later rounds of the search lowered the first round's top by over 0.1 eV in 161 of 791 voids. In 5% of hops the motion across the top is chiefly the host's, so the barrier of the guest's own step may differ. In 15 cases, a search twice as hard from another seed moved 90 solution energies by a mean of 0.24 eV (31% of their mean size): 22 down and 14 up by over 0.1 eV, and at worst by 2.0. It moved 88 barriers by a mean of 0.29 eV (22% of their mean size): 22 down and 24 up by over 0.1 eV, and at worst by 2.5. It moved those 15 cases' mean barriers by a mean of 0.16 eV (12% of their mean size). Going from the one k-point to the mesh moved 1309 barriers of voids and vacancies by a mean of 0.05 eV (5% of their mean size), and a 3×3×3 mesh then moved 16 voids' barriers by a mean of 0.02 eV (1% of their mean size). VASP's r²SCAN, on the same structures, differed from 23 barriers by a mean of 0.005 eV (0.5% of their mean size). The test of a top's order left 13 voids' barriers unchanged, 12 of them in metallic glasses. Three more, in trial cells of nitrides, gave no comparison, as the repeat found a lower start. No larger cell was tried.", "the_host": {"cells": "3 periodic cells with no surface, chosen from four or five for a low energy and no strong Bragg peak, though so small a cell can be partly ordered or demixed. Learned potentials quenched them from the melt (NEP89, under 1 GPa, at about 800 K/ps; PET-MAD-S 1.6 at about 400 K/ps). The learned PET-MAD-S 1.6 annealed each briefly and kept whichever of 440 or more local disturbances, swaps of unlike atoms among them, lowered it, and r²SCAN relaxed it to about zero stress. Such a glass can still settle further, and a deposited film can be more porous, less pure or crystalline.", "atoms_in_a_cell": {"C": 56, "Ta": 56}, "in_r²SCAN_without_spin": {"density_g_cm3": 13.17, "one_cell's_rough_bulk_modulus_GPa": 240, "states_at_the_Fermi_level_per_eV_and_atom": 0.29, "mean_Bader_charges_e": {"C": -1.66, "Ta": 1.66}}}, "over_the_voids": {"solution_energy_eV": {"count": 6, "mean": {"r²SCAN": 0.0, "PBEsol": -0.31, "RPBE": 0.05}, "r²SCAN's_range": [-0.35, 0.29], "r²SCAN's_standard_error": 0.1, "methods'_agreement_beyond_0.05_eV": {"on_each_member's_sign": {"agree": 2, "disagree": 3, "too_close_to_tell": 1}, "on_each_pair's_order": {"agree": 13, "disagree": 1, "too_close_to_tell": 1}}}, "barrier_eV": {"count": 6, "mean": {"r²SCAN": 1.22, "PBEsol": 1.21, "RPBE": 1.16}, "r²SCAN's_range": [0.17, 1.87], "r²SCAN's_standard_error": 0.27, "methods'_agreement_beyond_0.05_eV": {"on_each_member's_sign": {"agree": 6, "disagree": 0}, "on_each_pair's_order": {"agree": 13, "disagree": 0, "too_close_to_tell": 2}}}, "top_over_the_element_eV": {"count": 6, "mean": {"r²SCAN": 1.22, "PBEsol": 0.9, "RPBE": 1.21}, "r²SCAN's_range": [0.37, 1.89], "r²SCAN's_standard_error": 0.25, "methods'_agreement_beyond_0.05_eV": {"on_each_member's_sign": {"agree": 6, "disagree": 0}, "on_each_pair's_order": {"agree": 13, "disagree": 2}}}}, "voids": [{"cell": 1, "doubts": ["Some of these results are doubtful; see the notes after them."], "solution_energy_eV": {"PBEsol": -0.41, "RPBE": -0.13}, "barrier_eV": {"r²SCAN": 0.91, "PBEsol": 1.1, "RPBE": 0.96}, "top_over_the_element_eV": {"PBEsol": 0.69, "RPBE": 0.82}, "end_over_start_eV": {"r²SCAN": 0.67, "PBEsol": 0.81, "RPBE": 0.68}, "log10_of_the_hop's_rate_per_s": {"100 °C": {"r²SCAN": 0.6, "PBEsol": -2.0, "RPBE": 0.0, "spread": 2.6}, "400 °C": {"r²SCAN": 6.3, "PBEsol": 4.9, "RPBE": 6.0, "spread": 1.4}}, "host_settled_in_another_run_by_eV": {"r²SCAN": 1.09}, "in_r²SCAN": {"start's_distance_from_the_void_Å": 1.1, "at_the_start": {"neighbours": {"C": {"count": 2, "shortest_Å": 2.01, "mean_Å": 2.12}, "Ta": {"count": 8, "shortest_Å": 2.63, "mean_Å": 2.85}}, "charge_e": -0.35, "volume_Å³": 14.7, "moment_μB": 0.0, "atoms_near": "C 1.29 1.17 1.01; C -0.19 -1.67 1.48; Ta -2.28 -1.22 0.47; Ta 0.35 -2.57 -0.49; Ta 0.59 2.62 -0.53; Ta 1.51 -0.66 2.26; Ta -1.39 0.33 -2.43; Ta 2.85 0.25 -0.30; Ta -0.23 1.88 2.32; C 1.94 1.35 -1.86; C -0.89 2.32 -2.09; C 2.45 -1.69 -1.37; Ta 1.54 -0.53 -2.91; C -3.22 0.01 -1.07; C -1.10 3.26 0.71"}, "host_atoms_displaced_over_1_Å_at_the_start": {"C": 2, "Ta": 2}, "rise_in_the_cell's_pressure_on_insertion_GPa": 0.65, "estimated_change_at_a_relaxed_volume_eV": {"solution_energy": -0.04, "barrier": -0.1}, "at_the_top": {"neighbours": {"C": {"count": 1, "shortest_Å": 2.02, "mean_Å": 2.02}, "Ta": {"count": 7, "shortest_Å": 2.46, "mean_Å": 2.81}}, "charge_e": -0.47, "volume_Å³": 15.7, "moment_μB": 0.0, "atoms_near": "C 0.75 1.83 -0.38; Ta 1.94 0.72 1.34; Ta -1.92 -0.53 1.53; Ta -0.72 1.41 -2.05; Ta -0.38 -2.47 -0.70; C -1.09 -1.19 -2.31; Ta -0.84 2.80 0.82; C -2.25 2.08 -0.58; Ta 0.67 -2.30 2.13; C 3.24 -0.04 -0.12; Ta 2.46 1.31 -1.65; C -1.21 -2.76 1.33; C -1.85 1.49 2.40; C 1.62 -3.01 0.35; C -0.58 -1.01 3.33; C -2.29 -2.66 0.39; C 2.30 -0.89 2.60; C -3.58 0.09 0.30"}, "moving_most_across_the_top": "C, 5.4 Å from the guest", "at_the_end": {"neighbours": {"C": {"count": 1, "shortest_Å": 1.98, "mean_Å": 1.98}, "Ta": {"count": 7, "shortest_Å": 2.48, "mean_Å": 2.82}}, "charge_e": -0.41, "volume_Å³": 15.2, "moment_μB": 0.0}, "jump_Å": 2.71, "neighbours_left_behind": 7, "other_atoms_that_moved_over_1_Å": [], "band": [[0.0, 0.0], [0.7, 0.5], [1.5, 1.06], [2.4, 1.06], [2.5], [2.6, 0.96], [2.7, 0.73]], "other_bands'_tops_eV": ["1.12", "1.12 (to no well)", "1.12 (to no well)", "2.08 (unfinished)", "2.42 (unfinished)"], "moved_with_spin": false, "rise_in_the_cell's_pressure_from_start_to_top_GPa": 1.07}, "notes_on_the_results": {"doubts": ["The motion across the top is chiefly that of other atoms, so the barrier of the hopping atom's own step may differ."]}}, {"cell": 1, "doubts": ["Some of these results are doubtful; see the notes after them."], "solution_energy_eV": {"r²SCAN": 0.19, "PBEsol": -0.06, "RPBE": 0.24}, "barrier_eV": {"r²SCAN": 0.17, "PBEsol": 0.12, "RPBE": 0.14}, "top_over_the_element_eV": {"r²SCAN": 0.37, "PBEsol": 0.06, "RPBE": 0.38}, "end_over_start_eV": {"r²SCAN": 0.02, "PBEsol": -0.08, "RPBE": -0.02}, "log10_of_the_hop's_rate_per_s": {"100 °C": {"r²SCAN": 10.6, "PBEsol": 11.3, "RPBE": 11.0, "spread": 0.7}, "400 °C": {"r²SCAN": 11.9, "PBEsol": 12.2, "RPBE": 12.1, "spread": 0.3}}, "host_settled_by_eV": {"r²SCAN": 0.96}, "in_r²SCAN": {"start's_distance_from_the_void_Å": 2.2, "at_the_start": {"neighbours": {"C": {"count": 4, "shortest_Å": 1.98, "mean_Å": 2.04}, "Ta": {"count": 9, "shortest_Å": 2.7, "mean_Å": 3.13}}, "charge_e": 0.43, "volume_Å³": 11.6, "moment_μB": 0.0, "atoms_near": "C 1.52 0.29 -1.24; C 0.90 -0.64 1.65; C -1.58 1.03 0.66; C -2.19 0.01 -0.12; Ta 2.41 -1.19 0.27; Ta 1.88 2.01 0.20; Ta -1.66 -0.92 -2.07; Ta -0.57 -0.27 3.12; Ta -2.20 2.07 -1.20; Ta -0.96 2.82 1.38; Ta 1.42 -1.47 -2.65; C -1.32 1.10 -2.88; Ta 0.87 1.74 -2.77; C 1.06 2.47 2.13; C -1.65 -2.86 -0.92; Ta -2.70 -2.06 0.66"}, "host_atoms_displaced_over_1_Å_at_the_start": {"C": 2, "Ta": 1}, "rise_in_the_cell's_pressure_on_insertion_GPa": 0.84, "estimated_change_at_a_relaxed_volume_eV": {"solution_energy": -0.03, "barrier": 0.02}, "at_the_top": {"neighbours": {"C": {"count": 3, "shortest_Å": 2.06, "mean_Å": 2.18}, "Ta": {"count": 8, "shortest_Å": 2.67, "mean_Å": 3.07}}, "charge_e": 0.38, "volume_Å³": 12.0, "moment_μB": 0.0}, "moving_most_across_the_top": "the guest", "at_the_end": {"neighbours": {"C": {"count": 3, "shortest_Å": 2.03, "mean_Å": 2.14}, "Ta": {"count": 8, "shortest_Å": 2.68, "mean_Å": 2.92}}, "charge_e": 0.29, "volume_Å³": 11.8, "moment_μB": 0.0}, "jump_Å": 2.21, "neighbours_left_behind": 8, "other_atoms_that_moved_over_1_Å": [], "band": [[0.0, 0.0], [0.3, 0.02], [0.5, 0.04], [1.0, 0.23], [1.5, 0.3], [1.9, 0.25], [2.2, 0.17]], "other_bands'_tops_eV": ["0.30", "1.66 (unfinished)", "1.66 (unfinished)", "1.66 (unfinished)"], "moved_with_spin": false, "rise_in_the_cell's_pressure_from_start_to_top_GPa": -0.5}, "notes_on_the_results": {"doubts": ["The host settled by 1.0 eV around this guest, so its cell is no longer quite the one that other guests met."]}}, {"cell": 2, "doubts": ["Some of these results are doubtful; see the notes after them."], "solution_energy_eV": {"r²SCAN": 0.29, "PBEsol": -0.13, "RPBE": 0.32}, "barrier_eV": {"r²SCAN": 1.59, "PBEsol": 1.67, "RPBE": 1.44}, "top_over_the_element_eV": {"r²SCAN": 1.89, "PBEsol": 1.54, "RPBE": 1.76}, "end_over_start_eV": {"r²SCAN": -0.42, "PBEsol": -0.41, "RPBE": -0.43}, "log10_of_the_hop's_rate_per_s": {"100 °C": {"r²SCAN": -8.6, "PBEsol": -9.6, "RPBE": -6.5, "spread": 3.1}, "400 °C": {"r²SCAN": 1.2, "PBEsol": 0.7, "RPBE": 2.4, "spread": 1.7}}, "in_r²SCAN": {"start's_distance_from_the_void_Å": 0.8, "at_the_start": {"neighbours": {"C": {"count": 4, "shortest_Å": 2.01, "mean_Å": 2.19}, "Ta": {"count": 9, "shortest_Å": 2.58, "mean_Å": 2.84}}, "charge_e": 0.23, "volume_Å³": 10.7, "moment_μB": 0.0, "atoms_near": "C 0.67 1.86 0.36; C -0.37 -1.83 -0.99; C -0.71 -0.38 2.07; C -0.73 0.58 -2.23; Ta -1.31 -2.03 0.90; Ta 1.01 -0.83 -2.36; Ta 2.67 0.58 0.22; Ta 0.47 1.42 2.31; Ta 0.66 2.06 -1.74; Ta 1.16 -1.43 2.30; Ta -2.15 -0.95 -1.77; C -2.87 -0.70 0.17; Ta 1.46 -2.66 -0.33; Ta -2.42 0.94 1.66; C 2.40 0.83 -1.88; C 2.32 0.45 2.51; C 2.87 -1.78 1.00; C -2.70 2.33 -0.06; Ta -0.93 3.46 0.33"}, "host_atoms_displaced_over_1_Å_at_the_start": {}, "rise_in_the_cell's_pressure_on_insertion_GPa": 0.43, "estimated_change_at_a_relaxed_volume_eV": {"solution_energy": 0.0, "barrier": -0.04}, "at_the_top": {"neighbours": {"C": {"count": 3, "shortest_Å": 2.11, "mean_Å": 2.28}, "Ta": {"count": 9, "shortest_Å": 2.68, "mean_Å": 2.89}}, "charge_e": -0.07, "volume_Å³": 13.6, "moment_μB": 0.0}, "moving_most_across_the_top": "C, 3.0 Å from the guest", "at_the_end": {"neighbours": {"C": {"count": 3, "shortest_Å": 1.99, "mean_Å": 2.01}, "Ta": {"count": 9, "shortest_Å": 2.64, "mean_Å": 2.85}}, "charge_e": 0.18, "volume_Å³": 10.8, "moment_μB": 0.0}, "jump_Å": 3.79, "neighbours_left_behind": 9, "other_atoms_that_moved_over_1_Å": [], "band": [[0.0, 0.0], [0.2, 0.32], [0.2, 1.63], [0.3, 1.37], [0.4, 0.98], [1.7, 0.52], [2.8, 0.25], [3.3, 0.94], [3.4, 0.58], [3.7, -0.57], [3.8, -0.57]], "band's_warnings": ["neb_end_point"], "other_bands'_tops_eV": ["1.82", "1.82", "1.82", "2.08", "2.14 (unfinished)", "2.65 (unfinished)"], "moved_with_spin": false, "rise_in_the_cell's_pressure_from_start_to_top_GPa": 1.14}, "notes_on_the_results": {"doubts": ["The motion across the top is chiefly that of other atoms, so the barrier of the hopping atom's own step may differ."]}}, {"cell": 2, "solution_energy_eV": {"r²SCAN": -0.35, "PBEsol": -0.72, "RPBE": -0.27}, "barrier_eV": {"r²SCAN": 1.87, "PBEsol": 1.84, "RPBE": 1.79}, "top_over_the_element_eV": {"r²SCAN": 1.52, "PBEsol": 1.12, "RPBE": 1.51}, "end_over_start_eV": {"r²SCAN": 1.71, "PBEsol": 1.68, "RPBE": 1.63}, "log10_of_the_hop's_rate_per_s": {"100 °C": {"r²SCAN": -12.4, "PBEsol": -11.9, "RPBE": -11.2, "spread": 1.2}, "400 °C": {"r²SCAN": -0.9, "PBEsol": -0.6, "RPBE": -0.2, "spread": 0.7}}, "in_r²SCAN": {"start's_distance_from_the_void_Å": 2.6, "at_the_start": {"neighbours": {"C": {"count": 4, "shortest_Å": 2.0, "mean_Å": 2.12}, "Ta": {"count": 9, "shortest_Å": 2.65, "mean_Å": 2.85}}, "charge_e": 0.2, "volume_Å³": 10.6, "moment_μB": 0.0, "atoms_near": "C -1.28 -1.49 -0.34; C -0.95 0.79 -1.59; C 0.56 1.67 1.03; C 2.20 -1.06 0.07; Ta 2.29 1.31 -0.15; Ta -1.03 2.51 -0.41; Ta 1.49 -0.82 2.17; Ta -1.32 -1.80 1.65; Ta 0.82 -2.67 -0.45; Ta -2.80 0.25 -0.36; Ta -0.78 1.07 2.55; Ta -1.19 -1.16 -2.42; Ta 0.79 1.07 -2.95; C -2.40 1.85 1.30; C 0.52 -2.79 1.84; C 0.55 -2.39 -2.53; C 1.04 3.08 -1.40; C 3.46 -0.68 -0.51"}, "host_atoms_displaced_over_1_Å_at_the_start": {}, "rise_in_the_cell's_pressure_on_insertion_GPa": 0.6, "estimated_change_at_a_relaxed_volume_eV": {"solution_energy": -0.01, "barrier": -0.01}, "at_the_top": {"neighbours": {"C": {"count": 4, "shortest_Å": 1.97, "mean_Å": 2.22}, "Ta": {"count": 7, "shortest_Å": 2.43, "mean_Å": 2.78}}, "charge_e": 0.15, "volume_Å³": 10.5, "moment_μB": 0.0}, "moving_most_across_the_top": "the guest", "at_the_end": {"neighbours": {"C": {"count": 4, "shortest_Å": 1.98, "mean_Å": 2.13}, "Ta": {"count": 7, "shortest_Å": 2.45, "mean_Å": 2.7}}, "charge_e": 0.11, "volume_Å³": 10.3, "moment_μB": 0.0}, "jump_Å": 2.35, "neighbours_left_behind": 8, "other_atoms_that_moved_over_1_Å": [], "band": [[0.0, 0.0], [0.3, 0.13], [0.7, 0.53], [1.1, 1.12], [1.5, 1.67], [1.9, 1.86], [2.1, 1.79], [2.4, 1.72]], "other_bands'_tops_eV": ["1.86", "2.69 (unfinished)", "2.79 (unfinished)"], "moved_with_spin": false, "rise_in_the_cell's_pressure_from_start_to_top_GPa": 0.37}}, {"cell": 3, "solution_energy_eV": {"PBEsol": -0.26, "RPBE": 0.12}, "barrier_eV": {"PBEsol": 0.72, "RPBE": 0.84}, "top_over_the_element_eV": {"PBEsol": 0.45, "RPBE": 0.96}, "end_over_start_eV": {"PBEsol": 0.52, "RPBE": 0.47}, "log10_of_the_hop's_rate_per_s": {"100 °C": {"r²SCAN": 0.1, "PBEsol": 3.2, "RPBE": 1.6, "spread": 3.1}, "400 °C": {"r²SCAN": 6.0, "PBEsol": 7.8, "RPBE": 6.9, "spread": 1.8}}, "in_r²SCAN": {"start's_distance_from_the_void_Å": 0.4, "at_the_start": {"neighbours": {"C": {"count": 3, "shortest_Å": 2.0, "mean_Å": 2.1}, "Ta": {"count": 9, "shortest_Å": 2.78, "mean_Å": 3.01}}, "charge_e": 0.3, "volume_Å³": 12.0, "moment_μB": 0.0}, "host_atoms_displaced_over_1_Å_at_the_start": {}, "rise_in_the_cell's_pressure_on_insertion_GPa": 0.3, "estimated_change_at_a_relaxed_volume_eV": {"solution_energy": 0.0, "barrier": 0.0}, "at_the_top": {"neighbours": {"C": {"count": 3, "shortest_Å": 2.02, "mean_Å": 2.24}, "Ta": {"count": 6, "shortest_Å": 2.64, "mean_Å": 2.82}}, "charge_e": -0.02, "volume_Å³": 14.1, "moment_μB": 0.0}, "moving_most_across_the_top": "the guest", "at_the_end": {"neighbours": {"C": {"count": 2, "shortest_Å": 1.96, "mean_Å": 2.12}, "Ta": {"count": 7, "shortest_Å": 2.64, "mean_Å": 2.94}}, "charge_e": -0.04, "volume_Å³": 15.0, "moment_μB": 0.0}, "jump_Å": 2.41, "neighbours_left_behind": 8, "other_atoms_that_moved_over_1_Å": ["C 2.5", "C 2.0"], "band": [[0.0, 0.0], [0.2, 0.46], [0.3, 0.44], [0.3, 0.38], [0.2, 0.97], [0.3, 0.87], [0.5, 0.86], [1.4, 1.02], [1.9], [2.1, 0.96], [2.4, 0.81]], "other_bands'_tops_eV": ["1.23", "1.38", "1.25 (to no well)", "2.38 (unfinished)"], "moved_with_spin": false, "rise_in_the_cell's_pressure_from_start_to_top_GPa": -0.13}}, {"cell": 3, "solution_energy_eV": {"PBEsol": -0.3, "RPBE": 0.03}, "barrier_eV": {"r²SCAN": 1.83, "PBEsol": 1.82, "RPBE": 1.79}, "top_over_the_element_eV": {"r²SCAN": 1.76, "PBEsol": 1.52, "RPBE": 1.82}, "end_over_start_eV": {"r²SCAN": 1.16, "PBEsol": 1.15, "RPBE": 1.17}, "log10_of_the_hop's_rate_per_s": {"100 °C": {"r²SCAN": -11.8, "PBEsol": -11.7, "RPBE": -11.2, "spread": 0.6}, "400 °C": {"r²SCAN": -0.6, "PBEsol": -0.5, "RPBE": -0.2, "spread": 0.4}}, "in_r²SCAN": {"start's_distance_from_the_void_Å": 0.5, "at_the_start": {"neighbours": {"C": {"count": 4, "shortest_Å": 2.1, "mean_Å": 2.2}, "Ta": {"count": 7, "shortest_Å": 2.65, "mean_Å": 2.84}}, "charge_e": 0.02, "volume_Å³": 11.9, "moment_μB": 0.0}, "host_atoms_displaced_over_1_Å_at_the_start": {}, "rise_in_the_cell's_pressure_on_insertion_GPa": 0.59, "estimated_change_at_a_relaxed_volume_eV": {"solution_energy": -0.01, "barrier": -0.06}, "at_the_top": {"neighbours": {"C": {"count": 4, "shortest_Å": 1.84, "mean_Å": 1.89}, "Ta": {"count": 7, "shortest_Å": 2.56, "mean_Å": 2.99}}, "charge_e": 0.4, "volume_Å³": 10.6, "moment_μB": 0.0, "atoms_near": "C -1.84 0.13 -0.01; C 1.71 0.57 -0.50; C 1.76 -0.31 0.68; C -1.39 -0.87 1.01; Ta 0.41 2.33 -0.98; Ta 0.53 -1.88 1.71; Ta -1.69 0.40 -2.08; C 0.28 -1.81 -2.25; Ta 2.30 -1.55 -1.17; C -0.19 -0.62 -2.99; Ta -0.50 -3.16 -0.63; Ta 2.68 1.69 1.06; Ta -2.74 1.76 1.05; C -1.27 3.33 0.15; Ta -3.29 -1.41 -0.01"}, "moving_most_across_the_top": "the guest", "at_the_end": {"neighbours": {"C": {"count": 6, "shortest_Å": 1.95, "mean_Å": 2.15}, "Ta": {"count": 6, "shortest_Å": 2.58, "mean_Å": 2.77}}, "charge_e": 0.28, "volume_Å³": 9.7, "moment_μB": 0.0}, "jump_Å": 2.61, "neighbours_left_behind": 6, "other_atoms_that_moved_over_1_Å": [], "band": [[0.0, 0.0], [0.3, 0.2], [0.8, 0.83], [1.3, 1.54], [1.8, 1.78], [2.3, 1.46], [2.6, 1.11]], "other_bands'_tops_eV": ["1.78", "4.00 (unfinished)", "4.02 (unfinished)"], "moved_with_spin": false, "rise_in_the_cell's_pressure_from_start_to_top_GPa": 1.23}}], "run_times": ["a search for paths on the learned potential PET-MAD-S 1.6 (113 atoms): 3,371 s on 16 vCPUs (Intel Xeon).", "r²SCAN relaxations and elastic bands in our DFT code, for a guest in a void, 13 runs (113 atoms): 28 to 130 s each on one H200.", "searches for saddles and their ends with the learned potential PET-MAD, and not DFT, 6 runs (113 atoms): 780 to 4,770 s each on 16 vCPUs (AMD EPYC, Intel Xeon).", "a search for paths on the learned potential PET-MAD-S 1.6 (113 atoms): 1,105 s on 4 vCPUs (Intel Xeon).", "searches for lower electronic states, and single points in r²SCAN, PBEsol and RPBE, in our DFT code, 9 runs (112 to 113 atoms): 33 to 111 s each on one H200.", "r²SCAN relaxations and elastic bands in our DFT code, for a guest in a void (113 atoms): 42 s on one H100.", "searches for lower electronic states, and single points in r²SCAN, PBEsol and RPBE, in our DFT code, 2 runs (112 to 113 atoms): 33 to 105 s each on one H100.", "r²SCAN relaxation of an element's crystal in our DFT code (1 atoms): 9 s on 8 vCPUs (AMD EPYC).", "PBEsol relaxation of an element's crystal in our DFT code (1 atoms): 7 s on 8 vCPUs (AMD EPYC).", "RPBE relaxation of an element's crystal in our DFT code (1 atoms): 8 s on 8 vCPUs (AMD EPYC)."]}